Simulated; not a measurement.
{"series": "Quadrupole couplings: pairs of H in oxygen vacancies in amorphous Ga–Zn oxide (Ga:Zn = 2:1)", "what_changes": "the site", "about": "These values are gathered from the members' own records, and the series may have further members that aren't given here. A pair of members is compared in the methods that have both. The methods disagree on it if two put it in opposite orders, each by more than any stated margin, and it's otherwise too close to tell if one is within that margin. Signs are counted likewise. A percentage is null where the mean size is within the margin. Agreement between methods doesn't show that they're right.", "quantities": [{"quantity": "the size of ⁷¹Ga's C_Q at the nearest metal to an H on metal at charge 0, in MHz", "methods_and_checks": ["Plane-wave PAW DFT in VASP 6.6.1, with the potentials In_d, Ga_d_GW, Zn, O and H, at 450 eV, in a periodic amorphous cell of about 72 metal atoms, made self-consistent at the one k-point (¼, ¼, ¼). Each run begins with a rough one in PBEsol, which in a charged cell gives a BRMIX warning, as it starts from neutral atoms. Every run is a single point at a structure that r²SCAN relaxed in our DFT code, in a cell that a learned potential had quenched. A defect's structure is a minimum from a search about one site. It needn't be the lowest there, nor its charge the stable one. The cell has one defect for about 100 O, and a uniform background cancels any charge. Its O are matched to the perfect film's by the least movement, which also names any vacant site, and a distance from the defect is from the nearest of that site and its H. r²SCAN and LAK are meta-GGAs, and HSE06 is a screened hybrid. A quadrupole coupling, as NMR sees it, is C_Q = eQV_zz/h, where V_zz is the largest principal value in size of the electric field gradient at the nucleus, with the atoms at rest and no spin. η is that tensor's asymmetry, from 0 to 1, and near 1 the sign of C_Q means little. Q is 2.85783 for ²H, −25.58 for ¹⁷O, 772 for ¹¹⁵In, 107 for ⁷¹Ga and 122 for ⁶⁷Zn, in mb (Pyykkö, Mol. Phys. 116, 1328, 2018), the last good to 8%. The cores are frozen, so their polarisation is left out. The atoms described are any H, any hydroxyl's O, the nearest metal to any H on metal and, where electrons are trapped, the nearby metal or pair of metals whose spheres gain most s electrons in r²SCAN. Beside an H, those must also match the metals that hold the electrons in our DFT code. If that leaves no O or no metal, the most changed one is added, which is that within 4 Å whose 1s level the defect moves most, up or down. In, Ga and Zn count as bonded to O within 2.65, 2.35 and 2.5 Å, and to H within 2.45, 2.2 and 2.25, and H to O within 1.3. Against PySCF's r²SCAN with all electrons in 11 small molecules, the gradients at In, Ga and Zn were on average 10 to 12% too small with the usual potentials, and 2 to 4% with semicore ones, which free the next s and p shells. With either they were about 4% too small at O, and 3% too large at H. In four cells of amorphous InGaZnO₄, semicore potentials raised In's by 10%, Ga's by 9% and Zn's by 4%. No value here is corrected for that. In five defects' cells with the usual potentials, a cutoff of 600 eV or four k-points moved an element's in r²SCAN by under 1% on average. No larger cell was tried, and no second code has repeated a film. Against seven measured couplings of Zn, Ga and O in crystalline oxides and hydroxides, r²SCAN's median miss was 20%, which misses our bar of 15%, LAK's 20% and HSE06's 18%. r²SCAN's were 20 to 26% too small at three Ga, 43% at the one Zn, and up to 17% too large at three O. With semicore potentials, which we tried afterwards, its median miss was 18%. We found none at In or H, or in a film."], "members": [{"r²SCAN": 14.9, "LAK": 14.6, "HSE06": 14.9}, {"r²SCAN": 18.5, "LAK": 18.3, "HSE06": 18.9}, {"member": "cell 2, site 156, Ga 12 (3 O and 1 H)", "r²SCAN": 26.3, "LAK": 26.5, "HSE06": 26.9}, {"member": "cell 2, site 156, Ga 37 (3 O and 1 H)", "r²SCAN": 21.7, "LAK": 21.6, "HSE06": 22.1}, {"member": "cell 3, site 93, Ga 21 (4 O and 1 H)", "r²SCAN": 21.4, "LAK": 21.4, "HSE06": 21.8}, {"member": "cell 3, site 93, Ga 40 (3 O and 1 H)", "r²SCAN": 26.2, "LAK": 26.1, "HSE06": 26.8}, {"member": "cell 4, site 104, Ga 18 (3 O and 1 H)", "r²SCAN": 19.4, "LAK": 19.3, "HSE06": 19.8}, {"member": "cell 4, site 104, Ga 34 (3 O and 1 H)", "r²SCAN": 16.8, "LAK": 16.8, "HSE06": 17.0}, {"member": "cell 5, site 164, Ga 15 (3 O and 1 H)", "r²SCAN": 10.4, "LAK": 10.4, "HSE06": 10.9}, {"member": "cell 5, site 164, Ga 21 (3 O and 1 H)", "r²SCAN": 25.1, "LAK": 25.1, "HSE06": 25.5}, {"member": "cell 6, site 79, Ga 24 (3 O and 1 H)", "r²SCAN": 20.6, "LAK": 20.8, "HSE06": 21.6}, {"member": "cell 6, site 79, Ga 40 (3 O and 1 H)", "r²SCAN": 34.5, "LAK": 34.3, "HSE06": 35.0}, {"member": "cell 7, site 112, Ga 13 (3 O and 1 H)", "r²SCAN": 15.2, "LAK": 15.2, "HSE06": 15.9}, {"member": "cell 7, site 112, Ga 41 (4 O and 2 H)", "r²SCAN": 7.3, "LAK": 7.2, "HSE06": 7.5}, {"member": "cell 8, site 138, Ga 13 (4 O and 1 H)", "r²SCAN": 18.0, "LAK": 18.0, "HSE06": 18.5}], "agreement": {"margin": 0.2, "all methods": {"on_each_member's_sign": {"agree": 15, "disagree": 0}, "on_each_pair's_order": {"agree": 102, "disagree": 0, "too_close_to_tell": 3}}, "LAK against r²SCAN": {"on_each_member's_sign": {"agree": 15, "disagree": 0}, "on_each_pair's_order": {"agree": 103, "disagree": 0, "too_close_to_tell": 2}, "mean_difference": -0.0467, "mean_absolute_difference_as_percent_of_the_mean_size": 0.5, "mean_absolute_difference_in_changes_between_members_as_percent_of_their_mean_size": 1.9}, "HSE06 against r²SCAN": {"on_each_member's_sign": {"agree": 15, "disagree": 0}, "on_each_pair's_order": {"agree": 103, "disagree": 0, "too_close_to_tell": 2}, "mean_difference": 0.453, "mean_absolute_difference_as_percent_of_the_mean_size": 2.3, "mean_absolute_difference_in_changes_between_members_as_percent_of_their_mean_size": 3.3}}}, {"quantity": "the size of ⁷¹Ga's C_Q at the nearest metal to an H on metal at charge +2, in MHz", "methods_and_checks": ["Plane-wave PAW DFT in VASP 6.6.1, with the potentials In_d, Ga_d_GW, Zn, O and H, at 450 eV, in a periodic amorphous cell of about 72 metal atoms, made self-consistent at the one k-point (¼, ¼, ¼). Each run begins with a rough one in PBEsol, which in a charged cell gives a BRMIX warning, as it starts from neutral atoms. Every run is a single point at a structure that r²SCAN relaxed in our DFT code, in a cell that a learned potential had quenched. A defect's structure is a minimum from a search about one site. It needn't be the lowest there, nor its charge the stable one. The cell has one defect for about 100 O, and a uniform background cancels any charge. Its O are matched to the perfect film's by the least movement, which also names any vacant site, and a distance from the defect is from the nearest of that site and its H. r²SCAN and LAK are meta-GGAs, and HSE06 is a screened hybrid. A quadrupole coupling, as NMR sees it, is C_Q = eQV_zz/h, where V_zz is the largest principal value in size of the electric field gradient at the nucleus, with the atoms at rest and no spin. η is that tensor's asymmetry, from 0 to 1, and near 1 the sign of C_Q means little. Q is 2.85783 for ²H, −25.58 for ¹⁷O, 772 for ¹¹⁵In, 107 for ⁷¹Ga and 122 for ⁶⁷Zn, in mb (Pyykkö, Mol. Phys. 116, 1328, 2018), the last good to 8%. The cores are frozen, so their polarisation is left out. The atoms described are any H, any hydroxyl's O, the nearest metal to any H on metal and, where electrons are trapped, the nearby metal or pair of metals whose spheres gain most s electrons in r²SCAN. Beside an H, those must also match the metals that hold the electrons in our DFT code. If that leaves no O or no metal, the most changed one is added, which is that within 4 Å whose 1s level the defect moves most, up or down. In, Ga and Zn count as bonded to O within 2.65, 2.35 and 2.5 Å, and to H within 2.45, 2.2 and 2.25, and H to O within 1.3. Against PySCF's r²SCAN with all electrons in 11 small molecules, the gradients at In, Ga and Zn were on average 10 to 12% too small with the usual potentials, and 2 to 4% with semicore ones, which free the next s and p shells. With either they were about 4% too small at O, and 3% too large at H. In four cells of amorphous InGaZnO₄, semicore potentials raised In's by 10%, Ga's by 9% and Zn's by 4%. No value here is corrected for that. In five defects' cells with the usual potentials, a cutoff of 600 eV or four k-points moved an element's in r²SCAN by under 1% on average. No larger cell was tried, and no second code has repeated a film. Against seven measured couplings of Zn, Ga and O in crystalline oxides and hydroxides, r²SCAN's median miss was 20%, which misses our bar of 15%, LAK's 20% and HSE06's 18%. r²SCAN's were 20 to 26% too small at three Ga, 43% at the one Zn, and up to 17% too large at three O. With semicore potentials, which we tried afterwards, its median miss was 18%. We found none at In or H, or in a film."], "members": [{"note": "Its form leaves a lasting rearrangement of the film."}, {"member": "cell 2, site 156, Ga 5 (4 O and 1 H)", "r²SCAN": 12.4, "LAK": 12.6, "HSE06": 12.7}, {"member": "cell 3, site 93, Ga 40 (3 O and 1 H)", "r²SCAN": 21.8, "LAK": 21.7, "HSE06": 22.2}, {"member": "cell 4, site 104, Ga 47 (3 O and 1 H)", "r²SCAN": 24.8, "LAK": 25.1, "HSE06": 26.0}, {"member": "cell 5, site 164, Ga 15 (3 O and 1 H)", "note": "Its form leaves a lasting rearrangement of the film.", "r²SCAN": 9.9, "LAK": 9.8, "HSE06": 10.1}, {"member": "cell 6, site 79, Ga 40 (3 O and 1 H)", "note": "Its form leaves a lasting rearrangement of the film.", "r²SCAN": 20.7, "LAK": 20.9, "HSE06": 21.3}, {"member": "cell 7, site 112, Ga 41 (4 O and 1 H)", "note": "Its form leaves a lasting rearrangement of the film.", "r²SCAN": 11.3, "LAK": 11.4, "HSE06": 11.8}]}, {"quantity": "the size of ²H's C_Q at an H on metal at charge 0, in MHz", "methods_and_checks": ["Plane-wave PAW DFT in VASP 6.6.1, with the potentials In_d, Ga_d_GW, Zn, O and H, at 450 eV, in a periodic amorphous cell of about 72 metal atoms, made self-consistent at the one k-point (¼, ¼, ¼). Each run begins with a rough one in PBEsol, which in a charged cell gives a BRMIX warning, as it starts from neutral atoms. Every run is a single point at a structure that r²SCAN relaxed in our DFT code, in a cell that a learned potential had quenched. A defect's structure is a minimum from a search about one site. It needn't be the lowest there, nor its charge the stable one. The cell has one defect for about 100 O, and a uniform background cancels any charge. Its O are matched to the perfect film's by the least movement, which also names any vacant site, and a distance from the defect is from the nearest of that site and its H. r²SCAN and LAK are meta-GGAs, and HSE06 is a screened hybrid. A quadrupole coupling, as NMR sees it, is C_Q = eQV_zz/h, where V_zz is the largest principal value in size of the electric field gradient at the nucleus, with the atoms at rest and no spin. η is that tensor's asymmetry, from 0 to 1, and near 1 the sign of C_Q means little. Q is 2.85783 for ²H, −25.58 for ¹⁷O, 772 for ¹¹⁵In, 107 for ⁷¹Ga and 122 for ⁶⁷Zn, in mb (Pyykkö, Mol. Phys. 116, 1328, 2018), the last good to 8%. The cores are frozen, so their polarisation is left out. The atoms described are any H, any hydroxyl's O, the nearest metal to any H on metal and, where electrons are trapped, the nearby metal or pair of metals whose spheres gain most s electrons in r²SCAN. Beside an H, those must also match the metals that hold the electrons in our DFT code. If that leaves no O or no metal, the most changed one is added, which is that within 4 Å whose 1s level the defect moves most, up or down. In, Ga and Zn count as bonded to O within 2.65, 2.35 and 2.5 Å, and to H within 2.45, 2.2 and 2.25, and H to O within 1.3. Against PySCF's r²SCAN with all electrons in 11 small molecules, the gradients at In, Ga and Zn were on average 10 to 12% too small with the usual potentials, and 2 to 4% with semicore ones, which free the next s and p shells. With either they were about 4% too small at O, and 3% too large at H. In four cells of amorphous InGaZnO₄, semicore potentials raised In's by 10%, Ga's by 9% and Zn's by 4%. No value here is corrected for that. In five defects' cells with the usual potentials, a cutoff of 600 eV or four k-points moved an element's in r²SCAN by under 1% on average. No larger cell was tried, and no second code has repeated a film. Against seven measured couplings of Zn, Ga and O in crystalline oxides and hydroxides, r²SCAN's median miss was 20%, which misses our bar of 15%, LAK's 20% and HSE06's 18%. r²SCAN's were 20 to 26% too small at three Ga, 43% at the one Zn, and up to 17% too large at three O. With semicore potentials, which we tried afterwards, its median miss was 18%. We found none at In or H, or in a film."], "members": [{"r²SCAN": 0.077, "LAK": 0.081, "HSE06": 0.078}, {"r²SCAN": 0.096, "LAK": 0.1, "HSE06": 0.099}, {"r²SCAN": 0.071, "LAK": 0.074, "HSE06": 0.071}, {"r²SCAN": 0.092, "LAK": 0.095, "HSE06": 0.094}, {"r²SCAN": 0.065, "LAK": 0.068}, {"r²SCAN": 0.067, "LAK": 0.069, "HSE06": 0.069}, {"r²SCAN": 0.076, "LAK": 0.08, "HSE06": 0.077}, {"r²SCAN": 0.081, "LAK": 0.085, "HSE06": 0.084}, {"r²SCAN": 0.074, "LAK": 0.077, "HSE06": 0.076}, {"r²SCAN": 0.076, "LAK": 0.079, "HSE06": 0.076}, {"r²SCAN": 0.094, "LAK": 0.097, "HSE06": 0.099}, {"r²SCAN": 0.085, "LAK": 0.089, "HSE06": 0.085}, {"r²SCAN": 0.088, "LAK": 0.092, "HSE06": 0.09}, {"r²SCAN": 0.053, "LAK": 0.055, "HSE06": 0.055}, {"r²SCAN": 0.09, "LAK": 0.093, "HSE06": 0.093}, {"r²SCAN": 0.069, "LAK": 0.072, "HSE06": 0.072}]}, {"quantity": "the size of ²H's C_Q at an H on metal at charge +2, in MHz", "methods_and_checks": ["Plane-wave PAW DFT in VASP 6.6.1, with the potentials In_d, Ga_d_GW, Zn, O and H, at 450 eV, in a periodic amorphous cell of about 72 metal atoms, made self-consistent at the one k-point (¼, ¼, ¼). Each run begins with a rough one in PBEsol, which in a charged cell gives a BRMIX warning, as it starts from neutral atoms. Every run is a single point at a structure that r²SCAN relaxed in our DFT code, in a cell that a learned potential had quenched. A defect's structure is a minimum from a search about one site. It needn't be the lowest there, nor its charge the stable one. The cell has one defect for about 100 O, and a uniform background cancels any charge. Its O are matched to the perfect film's by the least movement, which also names any vacant site, and a distance from the defect is from the nearest of that site and its H. r²SCAN and LAK are meta-GGAs, and HSE06 is a screened hybrid. A quadrupole coupling, as NMR sees it, is C_Q = eQV_zz/h, where V_zz is the largest principal value in size of the electric field gradient at the nucleus, with the atoms at rest and no spin. η is that tensor's asymmetry, from 0 to 1, and near 1 the sign of C_Q means little. Q is 2.85783 for ²H, −25.58 for ¹⁷O, 772 for ¹¹⁵In, 107 for ⁷¹Ga and 122 for ⁶⁷Zn, in mb (Pyykkö, Mol. Phys. 116, 1328, 2018), the last good to 8%. The cores are frozen, so their polarisation is left out. The atoms described are any H, any hydroxyl's O, the nearest metal to any H on metal and, where electrons are trapped, the nearby metal or pair of metals whose spheres gain most s electrons in r²SCAN. Beside an H, those must also match the metals that hold the electrons in our DFT code. If that leaves no O or no metal, the most changed one is added, which is that within 4 Å whose 1s level the defect moves most, up or down. In, Ga and Zn count as bonded to O within 2.65, 2.35 and 2.5 Å, and to H within 2.45, 2.2 and 2.25, and H to O within 1.3. Against PySCF's r²SCAN with all electrons in 11 small molecules, the gradients at In, Ga and Zn were on average 10 to 12% too small with the usual potentials, and 2 to 4% with semicore ones, which free the next s and p shells. With either they were about 4% too small at O, and 3% too large at H. In four cells of amorphous InGaZnO₄, semicore potentials raised In's by 10%, Ga's by 9% and Zn's by 4%. No value here is corrected for that. In five defects' cells with the usual potentials, a cutoff of 600 eV or four k-points moved an element's in r²SCAN by under 1% on average. No larger cell was tried, and no second code has repeated a film. Against seven measured couplings of Zn, Ga and O in crystalline oxides and hydroxides, r²SCAN's median miss was 20%, which misses our bar of 15%, LAK's 20% and HSE06's 18%. r²SCAN's were 20 to 26% too small at three Ga, 43% at the one Zn, and up to 17% too large at three O. With semicore potentials, which we tried afterwards, its median miss was 18%. We found none at In or H, or in a film."], "members": [{"note": "Its form leaves a lasting rearrangement of the film."}, {"r²SCAN": 0.057, "LAK": 0.059, "HSE06": 0.06}, {"r²SCAN": 0.093, "LAK": 0.096, "HSE06": 0.095}, {"r²SCAN": 0.085, "LAK": 0.088, "HSE06": 0.088}, {"note": "Its form leaves a lasting rearrangement of the film.", "r²SCAN": 0.073, "LAK": 0.076, "HSE06": 0.074}, {"note": "Its form leaves a lasting rearrangement of the film.", "r²SCAN": 0.064, "LAK": 0.067, "HSE06": 0.065}, {"note": "Its form leaves a lasting rearrangement of the film.", "r²SCAN": 0.082, "LAK": 0.085, "HSE06": 0.085}, {"r²SCAN": 0.076, "LAK": 0.078, "HSE06": 0.078}]}, {"quantity": "the size of ²H's C_Q at a hydroxyl's H at charge +2, in MHz", "methods_and_checks": ["Plane-wave PAW DFT in VASP 6.6.1, with the potentials In_d, Ga_d_GW, Zn, O and H, at 450 eV, in a periodic amorphous cell of about 72 metal atoms, made self-consistent at the one k-point (¼, ¼, ¼). Each run begins with a rough one in PBEsol, which in a charged cell gives a BRMIX warning, as it starts from neutral atoms. Every run is a single point at a structure that r²SCAN relaxed in our DFT code, in a cell that a learned potential had quenched. A defect's structure is a minimum from a search about one site. It needn't be the lowest there, nor its charge the stable one. The cell has one defect for about 100 O, and a uniform background cancels any charge. Its O are matched to the perfect film's by the least movement, which also names any vacant site, and a distance from the defect is from the nearest of that site and its H. r²SCAN and LAK are meta-GGAs, and HSE06 is a screened hybrid. A quadrupole coupling, as NMR sees it, is C_Q = eQV_zz/h, where V_zz is the largest principal value in size of the electric field gradient at the nucleus, with the atoms at rest and no spin. η is that tensor's asymmetry, from 0 to 1, and near 1 the sign of C_Q means little. Q is 2.85783 for ²H, −25.58 for ¹⁷O, 772 for ¹¹⁵In, 107 for ⁷¹Ga and 122 for ⁶⁷Zn, in mb (Pyykkö, Mol. Phys. 116, 1328, 2018), the last good to 8%. The cores are frozen, so their polarisation is left out. The atoms described are any H, any hydroxyl's O, the nearest metal to any H on metal and, where electrons are trapped, the nearby metal or pair of metals whose spheres gain most s electrons in r²SCAN. Beside an H, those must also match the metals that hold the electrons in our DFT code. If that leaves no O or no metal, the most changed one is added, which is that within 4 Å whose 1s level the defect moves most, up or down. In, Ga and Zn count as bonded to O within 2.65, 2.35 and 2.5 Å, and to H within 2.45, 2.2 and 2.25, and H to O within 1.3. Against PySCF's r²SCAN with all electrons in 11 small molecules, the gradients at In, Ga and Zn were on average 10 to 12% too small with the usual potentials, and 2 to 4% with semicore ones, which free the next s and p shells. With either they were about 4% too small at O, and 3% too large at H. In four cells of amorphous InGaZnO₄, semicore potentials raised In's by 10%, Ga's by 9% and Zn's by 4%. No value here is corrected for that. In five defects' cells with the usual potentials, a cutoff of 600 eV or four k-points moved an element's in r²SCAN by under 1% on average. No larger cell was tried, and no second code has repeated a film. Against seven measured couplings of Zn, Ga and O in crystalline oxides and hydroxides, r²SCAN's median miss was 20%, which misses our bar of 15%, LAK's 20% and HSE06's 18%. r²SCAN's were 20 to 26% too small at three Ga, 43% at the one Zn, and up to 17% too large at three O. With semicore potentials, which we tried afterwards, its median miss was 18%. We found none at In or H, or in a film."], "members": [{"note": "Its form leaves a lasting rearrangement of the film."}, {"r²SCAN": 0.27, "LAK": 0.27}, {"r²SCAN": 0.179, "LAK": 0.176, "HSE06": 0.179}, {"r²SCAN": 0.288, "LAK": 0.288, "HSE06": 0.289}, {"note": "Its form leaves a lasting rearrangement of the film.", "r²SCAN": 0.254, "LAK": 0.254, "HSE06": 0.256}, {"note": "Its form leaves a lasting rearrangement of the film.", "r²SCAN": 0.28, "LAK": 0.281, "HSE06": 0.281}, {"note": "Its form leaves a lasting rearrangement of the film.", "r²SCAN": 0.269, "LAK": 0.269, "HSE06": 0.27}, {"r²SCAN": 0.2, "LAK": 0.198, "HSE06": 0.2}]}, {"quantity": "the size of ¹⁷O's C_Q at the most changed O within 4 Å at charge 0, in MHz", "methods_and_checks": ["Plane-wave PAW DFT in VASP 6.6.1, with the potentials In_d, Ga_d_GW, Zn, O and H, at 450 eV, in a periodic amorphous cell of about 72 metal atoms, made self-consistent at the one k-point (¼, ¼, ¼). Each run begins with a rough one in PBEsol, which in a charged cell gives a BRMIX warning, as it starts from neutral atoms. Every run is a single point at a structure that r²SCAN relaxed in our DFT code, in a cell that a learned potential had quenched. A defect's structure is a minimum from a search about one site. It needn't be the lowest there, nor its charge the stable one. The cell has one defect for about 100 O, and a uniform background cancels any charge. Its O are matched to the perfect film's by the least movement, which also names any vacant site, and a distance from the defect is from the nearest of that site and its H. r²SCAN and LAK are meta-GGAs, and HSE06 is a screened hybrid. A quadrupole coupling, as NMR sees it, is C_Q = eQV_zz/h, where V_zz is the largest principal value in size of the electric field gradient at the nucleus, with the atoms at rest and no spin. η is that tensor's asymmetry, from 0 to 1, and near 1 the sign of C_Q means little. Q is 2.85783 for ²H, −25.58 for ¹⁷O, 772 for ¹¹⁵In, 107 for ⁷¹Ga and 122 for ⁶⁷Zn, in mb (Pyykkö, Mol. Phys. 116, 1328, 2018), the last good to 8%. The cores are frozen, so their polarisation is left out. The atoms described are any H, any hydroxyl's O, the nearest metal to any H on metal and, where electrons are trapped, the nearby metal or pair of metals whose spheres gain most s electrons in r²SCAN. Beside an H, those must also match the metals that hold the electrons in our DFT code. If that leaves no O or no metal, the most changed one is added, which is that within 4 Å whose 1s level the defect moves most, up or down. In, Ga and Zn count as bonded to O within 2.65, 2.35 and 2.5 Å, and to H within 2.45, 2.2 and 2.25, and H to O within 1.3. Against PySCF's r²SCAN with all electrons in 11 small molecules, the gradients at In, Ga and Zn were on average 10 to 12% too small with the usual potentials, and 2 to 4% with semicore ones, which free the next s and p shells. With either they were about 4% too small at O, and 3% too large at H. In four cells of amorphous InGaZnO₄, semicore potentials raised In's by 10%, Ga's by 9% and Zn's by 4%. No value here is corrected for that. In five defects' cells with the usual potentials, a cutoff of 600 eV or four k-points moved an element's in r²SCAN by under 1% on average. No larger cell was tried, and no second code has repeated a film. Against seven measured couplings of Zn, Ga and O in crystalline oxides and hydroxides, r²SCAN's median miss was 20%, which misses our bar of 15%, LAK's 20% and HSE06's 18%. r²SCAN's were 20 to 26% too small at three Ga, 43% at the one Zn, and up to 17% too large at three O. With semicore potentials, which we tried afterwards, its median miss was 18%. We found none at In or H, or in a film."], "members": [{"r²SCAN": 2.17, "LAK": 2.02, "HSE06": 2.3}, {"member": "cell 2, site 156, O 152 (Ga3)", "r²SCAN": 6.18, "LAK": 5.75, "HSE06": 6.43}, {"member": "cell 3, site 93, O 104 (Ga2Zn2)", "r²SCAN": 2.81, "LAK": 2.72, "HSE06": 2.92}, {"member": "cell 4, site 104, O 87 (Ga2Zn2)", "r²SCAN": 2.42, "LAK": 2.39, "HSE06": 2.47}, {"member": "cell 5, site 164, O 116 (Ga2Zn)", "r²SCAN": 5.15, "LAK": 4.88, "HSE06": 5.31}, {"member": "cell 6, site 79, O 90 (Ga2Zn)", "r²SCAN": 4.53, "LAK": 4.13, "HSE06": 4.78}, {"member": "cell 7, site 112, O 91 (Ga3)", "r²SCAN": 5.29, "LAK": 4.91, "HSE06": 5.49}, {"member": "cell 8, site 138, O 74 (Ga3Zn)", "r²SCAN": 2.69, "LAK": 2.55, "HSE06": 2.81}], "agreement": {"margin": 0.02, "all methods": {"on_each_member's_sign": {"agree": 8, "disagree": 0}, "on_each_pair's_order": {"agree": 28, "disagree": 0}}, "LAK against r²SCAN": {"on_each_member's_sign": {"agree": 8, "disagree": 0}, "on_each_pair's_order": {"agree": 28, "disagree": 0}, "mean_difference": -0.236, "mean_absolute_difference_as_percent_of_the_mean_size": 6.0, "mean_absolute_difference_in_changes_between_members_as_percent_of_their_mean_size": 10.1}, "HSE06 against r²SCAN": {"on_each_member's_sign": {"agree": 8, "disagree": 0}, "on_each_pair's_order": {"agree": 28, "disagree": 0}, "mean_difference": 0.159, "mean_absolute_difference_as_percent_of_the_mean_size": 4.1, "mean_absolute_difference_in_changes_between_members_as_percent_of_their_mean_size": 4.6}}}, {"quantity": "the size of ¹⁷O's C_Q at a hydroxyl's O at charge +2, in MHz", "methods_and_checks": ["Plane-wave PAW DFT in VASP 6.6.1, with the potentials In_d, Ga_d_GW, Zn, O and H, at 450 eV, in a periodic amorphous cell of about 72 metal atoms, made self-consistent at the one k-point (¼, ¼, ¼). Each run begins with a rough one in PBEsol, which in a charged cell gives a BRMIX warning, as it starts from neutral atoms. Every run is a single point at a structure that r²SCAN relaxed in our DFT code, in a cell that a learned potential had quenched. A defect's structure is a minimum from a search about one site. It needn't be the lowest there, nor its charge the stable one. The cell has one defect for about 100 O, and a uniform background cancels any charge. Its O are matched to the perfect film's by the least movement, which also names any vacant site, and a distance from the defect is from the nearest of that site and its H. r²SCAN and LAK are meta-GGAs, and HSE06 is a screened hybrid. A quadrupole coupling, as NMR sees it, is C_Q = eQV_zz/h, where V_zz is the largest principal value in size of the electric field gradient at the nucleus, with the atoms at rest and no spin. η is that tensor's asymmetry, from 0 to 1, and near 1 the sign of C_Q means little. Q is 2.85783 for ²H, −25.58 for ¹⁷O, 772 for ¹¹⁵In, 107 for ⁷¹Ga and 122 for ⁶⁷Zn, in mb (Pyykkö, Mol. Phys. 116, 1328, 2018), the last good to 8%. The cores are frozen, so their polarisation is left out. The atoms described are any H, any hydroxyl's O, the nearest metal to any H on metal and, where electrons are trapped, the nearby metal or pair of metals whose spheres gain most s electrons in r²SCAN. Beside an H, those must also match the metals that hold the electrons in our DFT code. If that leaves no O or no metal, the most changed one is added, which is that within 4 Å whose 1s level the defect moves most, up or down. In, Ga and Zn count as bonded to O within 2.65, 2.35 and 2.5 Å, and to H within 2.45, 2.2 and 2.25, and H to O within 1.3. Against PySCF's r²SCAN with all electrons in 11 small molecules, the gradients at In, Ga and Zn were on average 10 to 12% too small with the usual potentials, and 2 to 4% with semicore ones, which free the next s and p shells. With either they were about 4% too small at O, and 3% too large at H. In four cells of amorphous InGaZnO₄, semicore potentials raised In's by 10%, Ga's by 9% and Zn's by 4%. No value here is corrected for that. In five defects' cells with the usual potentials, a cutoff of 600 eV or four k-points moved an element's in r²SCAN by under 1% on average. No larger cell was tried, and no second code has repeated a film. Against seven measured couplings of Zn, Ga and O in crystalline oxides and hydroxides, r²SCAN's median miss was 20%, which misses our bar of 15%, LAK's 20% and HSE06's 18%. r²SCAN's were 20 to 26% too small at three Ga, 43% at the one Zn, and up to 17% too large at three O. With semicore potentials, which we tried afterwards, its median miss was 18%. We found none at In or H, or in a film."], "members": [{"note": "Its form leaves a lasting rearrangement of the film."}, {"member": "cell 2, site 156, O 130 (GaZn2)", "r²SCAN": 5.91, "LAK": 6.2, "HSE06": 5.94}, {"member": "cell 3, site 93, O 117 (GaZn)", "r²SCAN": 4.52, "LAK": 4.4, "HSE06": 4.66}, {"member": "cell 4, site 104, O 116 (Ga2)", "r²SCAN": 7.81, "LAK": 7.61, "HSE06": 7.94}, {"member": "cell 5, site 164, O 110 (Ga2Zn)", "note": "Its form leaves a lasting rearrangement of the film.", "r²SCAN": 5.71, "LAK": 5.91, "HSE06": 5.75}, {"member": "cell 6, site 79, O 79 (Ga2)", "note": "Its form leaves a lasting rearrangement of the film.", "r²SCAN": 7.15, "LAK": 6.97, "HSE06": 7.28}, {"member": "cell 7, site 112, O 138 (Ga2Zn)", "note": "Its form leaves a lasting rearrangement of the film.", "r²SCAN": 4.94, "LAK": 5.15, "HSE06": 4.99}, {"member": "cell 8, site 138, O 73 (Ga2)", "r²SCAN": 6.15, "LAK": 5.99}]}]}